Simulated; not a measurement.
{"formula": "MgGeO3", "space_group": "Pbca", "property": "point defect", "of": {"defect": "Cl on O's site", "site": ["O", "8c", 0.0335, 0.6871, 0.4853]}, "method": {"name": "HSE06 supercell at one k-point, with the atoms held where r²SCAN left them after a search in PBEsol, and corrected for its size", "program": "VASP 6.6.1, with our DFT code for the band gap and the permittivities, and pydefect 0.10.1 for the correction", "known_error": "Twenty donors' levels were 0.13 eV from measured ones on average, but the eight deeper than 0.1 eV were 0.3 off and the worst 1.2."}, "notes": ["Only the nearest neighbours are listed, so longer bonds may be left out.", "The remaining notes are on the crystal's structure and ground state.", "A real form can lie above another if it is made at high pressure or temperature. DFT can also misrank two forms, as r²SCAN puts rutile above anatase, and hcp Co above bcc.", "The gap in r²SCAN is typically 20 to 30% too narrow, by our tests."], "caution": "Some of these results are doubtful; see the notes after them.", "structure": {"cell": {"a": 5.344, "b": 18.852, "c": 8.947}, "sites": [["Mg", "8c", 0.1506, 0.1233, 0.1569], ["Mg", "8c", 0.1583, 0.1222, 0.5115], ["Ge", "8c", 0.0406, 0.7293, 0.6547], ["Ge", "8c", 0.1939, 0.0278, 0.8398], ["O", "8c", 0.0195, 0.6791, 0.1596], ["O", "8c", 0.0335, 0.6871, 0.4853], ["O", "8c", 0.1283, 0.5557, 0.678], ["O", "8c", 0.1616, 0.1931, 0.7085], ["O", "8c", 0.1696, 0.5696, 0.988], ["O", "8c", 0.184, 0.5647, 0.3379]], "relaxed_in": "r²SCAN", "starting_structure": "a calculated one from the Materials Project"}, "values": {"host_band_gap_eV": 4.99, "stable_charges": null, "transition_levels": [{"charges": "+1/-1", "above_valence_band_eV": null, "below_conduction_band_eV": null}]}, "ground_state": {"method": "r²SCAN", "program": "our DFT code", "energy_above_hull_meV_per_atom": 6, "magnetic_order": "none"}, "notes_on_the_results": {"notes": ["Charges from +1 to −1 were calculated, in a supercell of 160 atoms whose images lie 10.4 Å apart. There, at one mean-value k-point, away from Γ, VASP relaxed 14 defect structures with PBEsol, and then, with r²SCAN, the best at each charge that the defect held. A relaxation stops, often at its first step in the second functional, once it is predicted to gain under 4 meV more in the first or 8 meV in the second, and that gain is counted. One that runs out of steps may have up to 50 meV left. The size correction (after Kumagai and Oba) uses a static permittivity of 7.6 to 8.0 by axis. Of three sites it is on the one that is lowest at a charge of +1, by 0.58 and 1.03 eV in PBEsol. Its other charges were started only there, and on another site its levels may differ. Of the six sites that O has, only three were calculated.", "VASP then ran HSE06 on four of the defect's structures and on the perfect cell, with the atoms held. Those are the states that were stable in r²SCAN or might become so, and the hybrid hasn't tested any other charge. The valence-band top is the perfect cell's highest level, moved by r²SCAN's step from its k-point to the true top, and the gap of 5.0 eV is HSE06's by our DFT code.", "As the Fermi level rises through the gap, the defect's charge seems to go from +1 to −1. (+1/−1) isn't settled: at a charge of 0, the study in r²SCAN, with self-interaction taken out, traps its electron, and the hybrid binds it less than that study does, and by under 0.6 eV if at all, on a structure from that study. Whatever that state's energy, the charges +1 and −1 cross 4.08 eV above the valence-band top and 0.91 eV below the conduction-band bottom, so the donor level is at least that deep. The charge of −1 may not be stable at all, since the state at a charge of 0 may lie lower.", "Counting from the valence-band top, the study from r²SCAN's energies, in the same gap, has (+1/0) at 3.93 eV; (0/−1) at 4.09 eV. That study's energy at a charge of 0 isn't plain r²SCAN's, whose self-interaction tends to spread a carrier. The trapped electron's energy is taken from its orbital, as calculated in the same structure without that carrier. Not all of that study's levels are settled.", "At a charge of +1, it has 2 Mg at 2.44 Å, 1 Ge at 2.44 Å and 3 O at 2.79 to 2.94 Å, where O had 1 Ge at 1.71 Å, 2 Mg at 2.01 to 2.06 Å and 3 O at 2.58 to 3.03 Å, and lies 0.4 Å off the site, and one Ge atom has moved 0.9 Å away from the defect's site. At a charge of −1, it has 2 Mg at 2.38 to 2.44 Å, 1 Ge at 2.60 Å and 1 O at 2.86 Å, where O had 1 Ge at 1.71 Å, 2 Mg at 2.01 to 2.06 Å and 1 O at 2.97 Å, and lies 0.4 Å off the site, and one O atom has moved 1.5 Å off its site.", "With self-interaction taken out, the study in r²SCAN traps an electron 1.07 eV from the conduction-band bottom, at a charge of 0. Methods can differ by half an eV or more on such a carrier, even on one structure.", "These further numbers aren't settled. A state at a charge of 0 isn't counted, since a carrier is bound less than in r²SCAN with its self-interaction taken out. If it is counted, then by HSE06's own states, at +1, 0 and −1, the metastable (+1/0) lies 0.46 eV below the conduction-band bottom.", "HSE06 often makes so wide a gap too narrow, by a few tenths of an eV or, in the widest, by over 2 eV, so levels may lie further from one edge or both than is given, and one just inside the true gap may be missed.", "The remaining notes are on the crystal's structure and ground state.", "The crystal lies 6 meV per atom above another structure of this formula, a measured one (COD 9000963) in space group C2/c."]}, "run_times": {"this_property": ["Our DFT code, r²SCAN single point (80 atoms, 12 k-points): 13 s on 16 vCPUs (AMD EPYC).", "Our DFT code, HSE06 single point (80 atoms, 8 k-points): 3.9 min on 32 vCPUs (AMD EPYC).", "Our DFT code, r²SCAN single point with band energies (80 atoms, 24 k-points, bands at 4 k-points): 32 s on 16 vCPUs (AMD EPYC).", "Our DFT code, r²SCAN DFPT Γ-point phonons, permittivity and Born charges with their ground state (80 atoms, 12 k-points, further k-points of its own for the field's response): 18 min on 16 vCPUs (Intel Xeon).", "pydefect, finite-size charge corrections, 18 runs: 2 to 4 s each on 4 vCPUs, summing to 52 s.", "Its runs, timed or not, include those on the perfect crystal, and the semilocal search for the defect's structures."]}}